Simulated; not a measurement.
{"formula": "Bi3GaS6", "space_group": "Cmc2_1", "property": "point defect", "of": {"defect": "Bi on Ga's site"}, "method": {"name": "HSE06 supercell at one k-point, with the atoms held where r²SCAN+rVV10 left them after a search in PBEsol, and corrected for its size", "program": "VASP 6.6.1, with our DFT code for the band gap and the permittivities, and pydefect 0.10.1 for the correction"}, "notes": ["Charges from +2 to 0 were calculated, in a supercell of 60 atoms whose images lie 10.9 Å apart. There, at one mean-value k-point, away from Γ, VASP relaxed eleven defect structures with PBEsol, and then, with r²SCAN+rVV10, the best at each charge that the defect held. A relaxation stops, often at its first step in the second functional, once it is predicted to gain under 4 meV more in the first or 8 meV in the second, and that gain is counted. One that runs out of steps may have up to 50 meV left. The size correction (after Kumagai and Oba) uses a static permittivity of 40 to 90 by axis.", "Only the nearest neighbours are listed, so longer bonds may be left out.", "The remaining notes are on the crystal's structure and ground state.", "Without spin–orbit coupling, the gap in r²SCAN+rVV10 of a compound of Pb, Bi or Po can be far wider than the real one, as it is in PbTe and Bi₂Te₃.", "With spin–orbit coupling a gap in r²SCAN+rVV10 is usually too narrow, so it needn't be nearer the real one than the gap without."], "caution": "Some of these results are doubtful; see the notes after them.", "structure": {"cell": {"a": 10.984, "b": 13.597, "c": 6.538}, "sites": [["Bi", "4a", 0, 0.1019, 0], ["Bi", "8b", 0.1861, 0.3959, 0.0706], ["Ga", "4a", 0, 0.3022, 0.6146], ["S", "4a", 0, 0.2798, 0.2744], ["S", "4a", 0, 0.4553, 0.7572], ["S", "8b", 0.1608, 0.028, 0.2877], ["S", "8b", 0.1639, 0.2353, 0.7826]], "relaxed_in": "r²SCAN+rVV10", "starting_structure": "a calculated one from the Alexandria database"}, "values": {"host_band_gap_eV": 2.14, "stable_charges": [2, 0], "further_charges_may_be_stable": true, "transition_levels": [{"charges": "+2/0", "above_valence_band_eV": 0.64, "below_conduction_band_eV": 1.5}]}, "ground_state": {"method": "r²SCAN+rVV10", "program": "our DFT code", "energy_above_hull_meV_per_atom": 34, "magnetic_order": "none"}, "notes_on_the_results": {"notes": ["VASP then ran HSE06 on three of the defect's structures and on the perfect cell, with the atoms held. Those are the states that were stable in r²SCAN or might become so, and the hybrid hasn't tested any other charge. The valence-band top is the perfect cell's highest level, moved by r²SCAN's step from its k-point to the true top, and the gap of 2.1 eV is HSE06's by our DFT code. These values leave out spin–orbit coupling, which narrows the ground state's gap by 0.51 eV.", "As the Fermi level rises through the gap, the defect's charge goes from +2 to 0. (+2/0) lies 0.64 eV above the valence-band top and 1.50 eV below the conduction-band bottom. It takes more than one electron at once, but there the charge +1 lies 0.01 eV higher, so near that a negative U isn't shown. No negative state was found to be stable in the gap.", "Counting from the valence-band top, the study from r²SCAN+rVV10's energies, in the same gap, has (+2/+1) at 0.59 eV; (+1/0) at 0.65 eV.", "At a charge of +2, it has 4 S at 2.46 to 2.50 Å, where Ga had 4 S at 2.24 to 2.30 Å. At a charge of 0, it has 4 S at 2.62 to 2.74 Å, where Ga had 4 S at 2.24 to 2.30 Å.", "No run was made at a negative charge, since the search stops where PBEsol shows no level of the defect's own for more electrons, so such a state isn't ruled out."], "on_the_method": {"known_error": "This sort of defect wasn't checked systematically, but donors' levels deeper than 0.1 eV were 0.3 eV from measured ones on average, and anion vacancies' 0.5 eV."}}, "run_times": {"this_property": ["Our DFT code, r²SCAN single point, 2 runs (20 atoms): 16 s (24 k-points) and 53 s (90 k-points) on 4 vCPUs (AMD EPYC).", "Our DFT code, r²SCAN single point with band energies, 2 runs (20 atoms, 24 k-points): 20 s (bands at 36 k-points) and 21 s (bands at 50 k-points) on 16 vCPUs (AMD EPYC).", "Our DFT code, r²SCAN single point with band energies (20 atoms, 24 k-points, bands at 7 k-points): 23 s on 4 vCPUs (AMD EPYC).", "Our DFT code, HSE06 single point with band energies (20 atoms, 36 k-points, bands at 6 k-points): 2.6 min on 32 vCPUs (Intel Xeon).", "Our DFT code, r²SCAN single point with band energies (20 atoms, 54 k-points, bands at 4 k-points): 37 s on 4 vCPUs (Intel Xeon).", "Our DFT code, r²SCAN DFPT Γ-point phonons, permittivity and Born charges with their ground state (20 atoms, 36 k-points, further k-points of its own for the field's response): 2.5 min on 16 vCPUs (Intel Xeon).", "Our DFT code, r²SCAN DFPT Γ-point phonons with their ground state (20 atoms, 120 k-points): 8.0 min on 16 vCPUs (Intel Xeon).", "pydefect, finite-size charge corrections, 10 runs: 2 to 3 s each on 4 vCPUs, summing to 23 s.", "Its runs, timed or not, include those on the perfect crystal, and the semilocal search for the defect's structures."]}}